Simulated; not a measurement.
{"formula": "Sc6Pt13In4", "space_group": "Im-3m", "property": "electric field gradients and quadrupole couplings", "method": {"name": "r²SCAN", "program": "dft", "known_error": "These runs use's own PAW data, which differ from the ground state's."}, "notes": ["The gradients are for atoms at rest. Vzz is the tensor's principal value of largest size. A coupling is the size of eQVzz/h, for the isotope's tabulated quadrupole moment Q (Stone, IAEA, INDC(NDS)-0833, 2021). A site's number counts its element's sites in the structure's order.", "Spin–orbit coupling is left out, which can move the gradients at and beside Pt and In. In our tests it moved some heavy elements' by next to nothing, and Bi's in Bi₂Se₃ by over half."], "caution": "Some of these results are doubtful; see the notes after them.", "values": {"sites": {"Sc": {"Vzz_1e21_V_per_m2": -3.19, "asymmetry": 0.0, "isotope": "45Sc", "quadrupole_coupling_size_MHz": 17.0, "highest_NQR_line_MHz": 3.64}, "Pt1": {"Vzz_1e21_V_per_m2": 0.0}, "Pt2": {"Vzz_1e21_V_per_m2": -20.3, "asymmetry": 0.62, "Vzz_axis": "along ⟨110⟩"}, "In": {"Vzz_1e21_V_per_m2": 19.8, "asymmetry": 0.0, "isotope": "115In", "quadrupole_coupling_size_MHz": 369, "highest_NQR_line_MHz": 61.6}}}, "structure": {"cell": {"a": 9.46}, "sites": [["Sc", "12e", 0.2949, 0, 0], ["Pt", "2a", 0, 0, 0], ["Pt", "24h", 0, 0.3469, 0.3469], ["In", "8c", 0.25, 0.25, 0.25]], "relaxed_in": "r²SCAN", "starting_structure": "a guess, made by putting other elements into a known structure and scaling its cell"}, "ground_state": {"method": "r²SCAN", "program": "dft", "energy_above_hull_meV_per_atom": 134, "magnetic_order": "none"}, "notes_on_the_results": {"notes": ["By Löwdin's projections in the DFT code, Pt2's d orbitals hold 9.04 electrons, and dxy + dx²−y² − (dxz + dyz)/2 − dz² is +0.09, with z along the axis of Vzz. These counts move charge from anions to cations, so they compare only between sites with like neighbours, and to about 0.03 electron. A positive imbalance makes Vzz more positive, but uneven p orbitals, which aren't counted, often outweigh it.", "The gradient at Pt2 is what is left of large parts that cancel.", "At Sc and In, a coarser mesh of k-points may change the gradient by up to a quarter, or by 0.04 × 10²¹ V/m² where it is small.", "We haven't compared a gradient at Pt2 with measurement, so the known error doesn't cover it."]}, "run_times": {"this_property": ["r²SCAN single point with electric field gradients (23 atoms, 8×8×8 k-mesh): 1.9 min on 4 vCPUs (Intel Xeon).", "r²SCAN single point with electric field gradients on a coarser k-mesh as a check (23 atoms, 6×6×6 k-mesh): 99 s on 4 vCPUs (Intel Xeon).", "r²SCAN single point (23 atoms, 6×6×6 k-mesh): 56 s on 4 vCPUs (Intel Xeon).", "Together these used 18 vCPU-minutes."]}}